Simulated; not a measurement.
{"formula": "PbSe", "space_group": "Fm-3m", "property": "surface energy and band edges", "of": {"face": "(1 1 1)", "termination": "half a plane of Pb, with Se at 1.77 Å beneath it as cut"}, "method": {"name": "r²SCAN+rVV10 on a slab, with HSE06 for the band edges that are marked so", "program": "dft", "known_error": "In our tests on ten faces, ionisation energies were on average 0.4 eV off in HSE06 and 0.8 in r²SCAN, and up to 1.1 and 1.7 too low (MgO), and seven faces' affinities 0.3 and 0.4 eV off on average, and up to 0.9 and 1.2; the surface energy is untested."}, "notes": ["The cut leaves half of one plane on each side, and a face that ends in a whole plane can have very different values.", "The cut breaks 18.4 Pb–Se (3.07 Å) bonds per nm², for the two new faces together.", "The slab is bare and stoichiometric. A learned potential (PET-OMat) chose its cut and starting positions, from which r²SCAN+rVV10 relaxed it, with its middle held. A reconstruction may have been missed.", "The remaining notes are on the crystal's structure and ground state.", "Without spin–orbit coupling, the gap in r²SCAN+rVV10 of a compound of Pb, Bi or Po can be far wider than the real one, as it is in PbTe and Bi₂Te₃.", "With spin–orbit coupling a gap in r²SCAN+rVV10 is usually too narrow, so it needn't be nearer the real one than the gap without."], "caution": "Some of these results are doubtful; see the notes after them.", "values": {"surface_energy_J_per_m2": 0.53, "ionisation_energy_eV": 4.0, "electron_affinity_eV": 3.43, "ionisation_energy_hse06_eV": 4.06, "electron_affinity_hse06_eV": 3.33, "gap_at_face_eV": 0.57, "tensile_surface_stress_averaged_over_directions_N_per_m": 0.3, "outer_atoms_move_out_from_slab_middle_A": {"Pb": -0.36}}, "measured": ["Measured on PbSe (Fm-3m): electron affinity 4.2 eV."], "structure": {"cell": {"a": 6.14}, "sites": [["Pb", "4a", 0, 0, 0], ["Se", "4b", 0.5, 0.5, 0.5]], "relaxed_in": "r²SCAN+rVV10", "starting_structure": "a measured one from the Crystallography Open Database", "slab": {"atoms": 24, "thickness_A": 21.3, "surface_cell": {"a": 4.34, "b": 7.52, "gamma": 90.0}}}, "ground_state": {"method": "r²SCAN+rVV10", "program": "dft", "energy_above_hull_meV_per_atom": 0, "magnetic_order": "none"}, "notes_on_the_results": {"notes": ["The values leave out spin–orbit coupling, which takes the crystal's gap from 0.57 to 0.00 eV, and can move both band edges. If it inverts the bands, the real face may have states that cross the gap.", "The remaining notes are on the crystal's structure and ground state.", "An estimate puts this formula's other structure higher. It rests on a stored DFT result in the DFT code's r²SCAN+rVV10."]}, "run_times": {"this_property": ["The learned potential PET-OMat, screening and relaxations of candidate slabs, 3 runs (at most 128 atoms): from 18 s (1 face) to 55 s (8 faces) on 16 vCPUs, summing to 1.7 min.", "r²SCAN+rVV10 relaxation in a fixed cell (10 atoms, 36 k-points, cell with vacuum, 3 steps): 53 s on 4 vCPUs (AMD EPYC).", "r²SCAN+rVV10 relaxation in a fixed cell, 7 runs (cell with vacuum): from 19 s (14 atoms, 36 k-points, 3 steps) to 21 min (60 atoms, 8 k-points, 5 steps) on 16 vCPUs (AMD EPYC), summing to 35 min.", "r²SCAN+rVV10 single point, 9 runs: from 5 s (2 atoms, 539 k-points) to 1.9 min (22 atoms, 9 k-points, cell with vacuum) on 4 vCPUs (AMD EPYC), summing to 5.0 min.", "r²SCAN+rVV10 single point, 7 runs (cell with vacuum): from 22 s (16 atoms, 28 k-points) to 4.5 min (60 atoms, 15 k-points) on 16 vCPUs, summing to 11 min.", "r²SCAN+rVV10 single point with band energies, 4 runs (cell with vacuum): from 9 s (14 atoms, 49 k-points, bands at 23 k-points) to 8.3 min (60 atoms, 15 k-points, bands at 14 k-points) on 16 vCPUs, summing to 11 min.", "r²SCAN+rVV10 single point with band energies, 2 runs (2 atoms, bands at 1 k-point): 3 s (6×6×6 k-mesh) and 4 s (7×7×7 k-mesh) on 4 vCPUs (AMD EPYC).", "HSE06 single point, 4 runs: from 4 s (2 atoms, 6×6×6 k-mesh) to 5.7 min (22 atoms, 9 k-points, cell with vacuum) on 16 vCPUs, summing to 9.8 min.", "HSE06 single point (44 atoms, 6 k-points, cell with vacuum): 95 min on 32 vCPUs (Intel Xeon).", "Together these used 69 vCPU-hours.", "These runs were for 4 cuts of its faces together."]}}